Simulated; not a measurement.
{"formula": "ZrS", "space_group": "P6_3/mmc", "property": "band gap", "method": {"name": "HSE06, without phonons or spin–orbit coupling", "program": "dft", "known_error": "In our tests HSE06 closed several narrow gaps, of up to 0.3 eV, and an optical one of 0.75 eV. A zero can also be false where the real crystal has a lower symmetry."}, "notes": ["The calculation keeps the crystal's symmetry, so it could miss a gap that needs orbitals or charges to order, or atoms to pair."], "structure": {"cell": {"a": 3.403, "c": 7.069}, "sites": [["Zr", "2a", 0, 0, 0], ["S", "2c", "1/3", "2/3", 0.25]], "relaxed_in": "r²SCAN", "starting_structure": "a guess, made by putting other elements into a known structure and scaling its cell"}, "values": {"band_gap_eV": 0.0}, "measured": ["Measured on ZrS (NaCl type, Fm-3m): band gap 0 eV (a metal, no gap)."], "ground_state": {"method": "r²SCAN", "program": "dft", "energy_above_hull_meV_per_atom": 104, "band_gap_eV": 0.0, "magnetic_order": "none"}, "notes_on_the_results": {"notes": ["The remaining notes are on the crystal's structure and ground state.", "The crystal's relaxation began in space group Pnma with 8 atoms in the primitive cell, and ended within 0.03 Å of the higher symmetry of space group P6_3/mmc.", "The crystal lies 104 meV per atom above another structure of this formula, one built by analogy with a form of HfS, in space group P-6m2."]}, "run_times": {"this_property": ["HSE06 single point with band energies (4 atoms, 256 k-points, bands at 8 k-points): 13 s on 16 vCPUs (AMD EPYC)."]}}